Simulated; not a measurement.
{"formula": "ZnSeO3", "space_group": "Pbca", "property": "effective masses", "method": {"name": "r²SCAN without spin–orbit coupling or phonons, as the bare bands' conductivity masses, averaged over each edge's carriers at 300 K", "program": "The DFT code and BoltzTraP2 26.3.1", "known_error": "We have no test on bands as narrow as its holes', whose masses depend strongly on the functional, and whose real carriers often hop as small polarons, while in our tests the electrons' masses of 12 semiconductors were 8% off HSE06's."}, "notes": ["A carrier's mass is the harmonic mean over directions.", "The distance to the next band is the least at one k-point, among the states within 0.1 eV of the edge.", "Coordinates of k are in the reciprocal axes of the conventional cell.", "The remaining notes are on the crystal's structure and ground state.", "The gap in r²SCAN is typically 20 to 30% too narrow, by our tests."], "caution": "The crystal's structure or ground state is in some doubt; see the notes after the results.", "values": {"electron_mass_mₑ": 1.3, "electron_masses_by_direction_mₑ": {"along b": 1.0, "along a": 1.3, "along c": 1.6}, "electron_density_of_states_mass_mₑ": 2.6, "effective_density_of_conduction_states_at_300_K_per_cm3": 1.1e+20, "conduction_bottom_at": "near k = (0, 0, 0.24)", "distance_to_the_next_conduction_band_eV": 0.0, "hole_mass_mₑ": 4.3, "hole_masses_by_direction_mₑ": {"along c": 3.8, "along b": 3.9, "along a": 5.7}, "hole_density_of_states_mass_mₑ": 9.1, "effective_density_of_valence_states_at_300_K_per_cm3": 6.9e+20, "valence_top_at": "near k = (0.17, 0, 0.33)", "distance_to_the_next_valence_band_eV": 0.0}, "structure": {"cell": {"a": 6.222, "b": 11.983, "c": 7.246}, "sites": [["Zn", "8c", 0.1344, 0.0953, 0.1083], ["Se", "8c", 0.1098, 0.1425, 0.5439], ["O", "8c", 0.0185, 0.5933, 0.153], ["O", "8c", 0.1585, 0.5654, 0.5292], ["O", "8c", 0.1996, 0.233, 0.9666]], "relaxed_in": "r²SCAN", "starting_structure": "a measured one from the Crystallography Open Database"}, "ground_state": {"method": "r²SCAN", "program": "dft", "energy_above_hull_meV_per_atom": 0, "magnetic_order": "none"}, "notes_on_the_results": {"notes": ["The remaining notes are on the crystal's structure and ground state.", "Only estimates put some other structures of this formula higher, so one may still be lower. They rest partly on a stored DFT result in the DFT code's r²SCAN+rVV10, shifted by a fit to the scale of the DFT code's r²SCAN, and partly on a structure that a learned potential relaxed, and DFT didn't."]}, "run_times": {"this_property": ["r²SCAN single point with band energies, 6 runs (40 atoms, 18 k-points): from 15 s (bands at 28 k-points) to 82 s (bands at 320 k-points) on 16 vCPUs (AMD EPYC), summing to 5.3 min.", "r²SCAN single point with band energies (40 atoms, 18 k-points, bands at 2 k-points): 24 s on 4 vCPUs (AMD EPYC).", "BoltzTraP2, band interpolation and Boltzmann transport (40 atoms, 16 bands, 564 irreducible k-points): 13 s on 4 vCPUs (Intel Xeon).", "Together these used 87 vCPU-minutes."]}}